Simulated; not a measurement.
{"title": "The resistivity that dilute Ca adds to Ir", "method": "Plane-wave PAW DFT in our DFT code, at 570 eV with a Fermi–Dirac smearing of 0.1 eV. In a small cell of 64 sites, r²SCAN relaxed each defect from one or more shaken starts with no symmetry, and the lowest end was searched for lower electronic and magnetic states in each functional but LAK, which is run without spin, and only where r²SCAN finds no moment. A moment that gains under 0.01 eV is dropped. That form, and up to two within 0.2 eV of it, were then relaxed with their symmetry held in a large cell of 216 sites at the crystal's own lattice, which chose between them. The resistivity is that of a lone defect in the infinite metal, to all orders in the large cell's self-consistent potential (on 4×4×4 k-points), and is averaged over its equivalent sites and orientations. One at.% is one defect for each 100 of the crystal's atoms. PBEsol, RPBE and LAK take the same structure, scaled to their own volume of the crystal. It's the cold, dilute limit, with no phonons, clusters or Kondo effect, and with no spin–orbit coupling unless that is named.", "our tests": "In our r²SCAN tests on about ten symmetric defects in six good metals, a denser mesh or a smearing of 0.04 eV changed the resistivity by at most 2%, and a cell of half the size by at most 4% (or 5% for one very weak scatterer). On 28 impurities' places, about twice as many fresh starts of the same kinds found nothing lower by more than about 0.01 eV, but other kinds of start often did. The functionals' spread is no bound on the error. Where H, B, C, N, O, F, P, S, Cl or Ar stands for a host atom, it was also searched from farther off that site. That found a lower form or pair at about one site in five, as their records say. Other guests had that search only in a few roomy hosts. About 600 of the searched sites also had a wider search in VASP, which led to a still lower form or pair at about 4% of them, so some of the rest probably have one too.", "lab check": "This method passed its lab check on elemental metals. The main method differed from the measured residual resistivities of 67 solutes and vacancies, in 12 elemental metals, by 30% on average, where our limit for passing is 35%. The 6 vacancies were off by a factor of 1.6 on average (5 too high), and the 12 solutes in cobalt by a factor of 1.6 on average (11 too low). The worst was a magnetic solute, too low by a factor of 4.9 in r²SCAN, but within a quarter in three other functionals. The main method differed from 6 less certain values, among them Ru's only two, by a factor of 2.3 on average. We found no measurement for Rh, Ir or a compound.", "host": {"formula": "Ir", "structure": "fcc", "space group": "Fm-3m (225)", "a, b and c in r²SCAN, Å": [3.846, 3.846, 3.846]}, "defects": [{"defect": "Ca on the Ir site", "the added resistivity in the dilute limit, in µΩ·cm per at.%, as a mean over directions": {"r²SCAN": 3.95, "PBEsol": 3.88, "RPBE": 3.93, "LAK": 4.11}, "the methods' range, as % of their mean": 6, "that resistivity from the small cell, in r²SCAN": {"relaxed": 3.94, "with the host's atoms left on their sites": 3.6, "relaxed, with spin–orbit coupling": 4.55}, "the relaxed defect, in r²SCAN": {"nearest atoms' distances from it, Å (and those of their sites in the perfect crystal)": ["12 Ir at 2.77 (2.72)"], "largest move of a host atom, Å": 0.05, "swelling of the crystal at a fixed number of sites, Å³, from the stress": 6.1, "Bader charge, e": 1.21}, "search": {"starts": 1}, "doubts": ["Some of these results are doubtful; see the notes after them."], "notes_on_the_results": {"doubts": ["Spin–orbit coupling, which these values lack, raises the small cell's by 15%."]}}], "series": ["The resistivity of Ca in place of an atom in conductors for wiring", "The resistivity of foreign atoms on the Ir site of Ir"], "structures, in r²SCAN": {"crystal": {"primitive vectors, Å": [[0.0, 1.9228, 1.9228], [1.9228, 0.0, 1.9228], [1.9228, 1.9228, 0.0]], "atoms, Å": ["Ir 0 0 0"], "supercell, in primitive vectors": [[6, 0, 0], [0, 6, 0], [0, 0, 6]]}, "Ca on the Ir site": {"place in the crystal, Å": [0.0, 0.0, 0.0], "nearest atoms, from there": ["Ca 0 0 0", "Ir 1.961 1.961 0", "Ir -1.961 -1.961 0", "Ir 1.961 0 1.961", "Ir 0 -1.961 1.961", "Ir -1.961 0 -1.961", "Ir 0 1.961 -1.961", "Ir 0 1.961 1.961", "Ir -1.961 0 1.961", "Ir -1.961 1.961 0", "Ir 0 -1.961 -1.961", "Ir 1.961 0 -1.961", "Ir 1.961 -1.961 0", "Ir 0 0 3.823", "Ir 0 3.823 0", "Ir -3.823 0 0", "Ir 3.823 0 0", "Ir 0 -3.823 0", "Ir 0 0 -3.823"]}}, "run_times": ["r²SCAN relaxation of the perfect crystal in our DFT code (1 atoms): 4 s on 8 vCPUs (AMD EPYC).", "r²SCAN relaxations from several starts, without symmetry, in our DFT code (64 atoms): 679 s on 16 vCPUs (Intel Xeon).", "r²SCAN search for lower electronic states in our DFT code (64 atoms): 607 s on 16 vCPUs (Intel Xeon).", "PBEsol stresses of the perfect crystal, for its volume, in our DFT code (1 atoms): 7 s on 8 vCPUs (AMD EPYC).", "PBEsol search for lower electronic states in our DFT code (64 atoms): 295 s on 16 vCPUs (Intel Xeon Platinum 8488C).", "RPBE stresses of the perfect crystal, for its volume, in our DFT code (1 atoms): 7 s on 8 vCPUs (AMD EPYC).", "RPBE search for lower electronic states in our DFT code (64 atoms): 178 s on 16 vCPUs (AMD EPYC).", "r²SCAN relaxation in our DFT code (216 atoms): 249 s on 16 vCPUs (Intel Xeon 6975P-C).", "r²SCAN residual resistivity in our DFT code, 3 runs (64 to 216 atoms): 63 to 407 s each on 16 vCPUs (AMD EPYC, Intel Xeon, Intel Xeon 6975P-C).", "PBEsol residual resistivity in our DFT code (216 atoms): 367 s on 16 vCPUs (AMD EPYC).", "RPBE residual resistivity in our DFT code (216 atoms): 601 s on 16 vCPUs (Intel Xeon 6975P-C).", "LAK stresses of the perfect crystal, for its volume, in our DFT code (1 atoms): 8 s on 8 vCPUs (AMD EPYC).", "LAK residual resistivity in our DFT code (216 atoms): 890 s on 16 vCPUs (Intel Xeon).", "r²SCAN+SOC residual resistivity in our DFT code (64 atoms): 884 s on 16 vCPUs (Intel Xeon Platinum 8259CL).", "r²SCAN single point on the perfect supercell in our DFT code, 2 runs (64 to 216 atoms): 8 to 52 s each on 16 vCPUs (AMD EPYC).", "PBEsol single point on the perfect supercell in our DFT code (216 atoms): 41 s on 16 vCPUs (AMD EPYC).", "RPBE single point on the perfect supercell in our DFT code (216 atoms): 55 s on 16 vCPUs (AMD EPYC).", "r²SCAN stresses of the perfect crystal, for its volume, in our DFT code (1 atoms): 6 s on 8 vCPUs (AMD EPYC)."]}